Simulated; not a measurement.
{"formula": "ScSi", "space_group": "Cmcm", "property": "lattice thermal conductivity", "of": {"temperature_K": 600}, "method": {"name": "the phonons' Boltzmann equation with three-phonon, four-phonon and isotope scattering but none by electrons, and wave-like tunnelling between branches, on forces from r²SCAN", "program": "The DFT code, phono3py 4.13 and FourPhonon 1.3, with our own scripts for the force constants", "known_error": "In our test on six metals, against the lattice's part in published calculations that have the electrons' scattering, three came within 15% and three were about 2 to 4 times too high, and four carbides and nitrides that we checked for their high values were 4 to 9 times too high."}, "notes": ["The conductivity is a mean over directions, for the perfect lattice as it is at 0 K, whether or not that survives to this temperature.", "The force constants were fitted to the forces in 128 randomly displaced supercells, without the long-range forces of Born charges, which need a gap.", "In r²SCAN the crystal has no gap, or one of under 0.1 eV. Heat that electrons carry, which is most of a good metal's, is left out, and so is their scattering of phonons. In our test, InAs, InSb and black phosphorus, whose calculated gaps are under 0.1 eV, came within 13% of their measured conductivities. Cu, TiC and θ-TaN came within 15% of the lattice's part in published calculations that have that scattering, but W was 4 times as high. Al was about 2 to 3.5 times as high as published even without it.", "The strongest bonds set the cubic forces' share, which says little of a loosely held atom.", "The carriers' medians are weighted by the heat that each mode carries, and that of the free path needn't be the product of the other two. These medians follow whichever modes still carry the heat, so more scattering can raise them.", "Branches are counted from the lowest at each wavevector.", "The phonons' mesh has 3,570 wavevectors, and a listed mode's share of the heat is that of all its equivalent wavevectors together. The modes nearest Γ also stand for the longer waves that the mesh misses, so their shares, and those of the lowest frequencies, depend on the mesh.", "Tunnelling between branches is in the conductivity, and is left out of the shares of the heat and of the medians. Tunnelling isn't calculated again for any figure in grains, with one isotope or without four-phonon scattering.", "The grains' walls are taken to scatter every phonon.", "The heat capacity and the diffusivity too are the vibrations' alone.", "The supercells' electrons are smeared by 0.2 eV, which weakens any anomaly that comes from the Fermi surface.", "Wavevectors q are in the reciprocal axes of the conventional cell."], "structure": {"cell": {"a": 3.992, "b": 9.892, "c": 3.663}, "sites": [["Sc", "4c", 0, 0.139, 0.25], ["Si", "4c", 0, 0.4193, 0.25]], "relaxed_in": "r²SCAN", "starting_structure": "a calculated one from the Materials Project"}, "values": {"conductivity_W_per_m_K": 14, "conductivity_by_axis_W_per_m_K": {"a": 15, "b": 9.7, "c": 16}, "isotopically_pure_conductivity_W_per_m_K": 14, "conductivity_in_100_nm_grains_W_per_m_K": 10, "lattice_thermal_diffusivity_mm2_per_s": 6.1, "isochoric_heat_capacity_MJ_per_m3_K": 2.21, "heat_carriers": {"median_free_path_nm": 23, "median_speed_km_per_s": 4.1, "median_lifetime_ps": 5.2, "percent_of_heat_capacity_that_carries_half_the_heat": 3.8}, "frequency_below_which_heat_is_carried_cm-1": {"50%": 136, "90%": 220}, "percent_of_heat_by_frequency_cm-1": {"0 to 50": 12, "50 to 100": 19, "100 to 150": 27, "150 to 200": 25, "200 to 250": 11, "250 to 300": 5, "over 300": 2}, "percent_of_heat_by_branch": {"1": 28, "2": 25, "3": 29, "4": 5, "5": 3, "6": 4, "7 to 12": 7}, "modes_that_carry_the_most_heat": [{"branch": 3, "at": "q = (0, 0, 1/17)", "equivalent_wavevectors": 2, "frequency_cm-1": 43, "speed_km_per_s": 7.8, "lifetime_ps": 56, "percent_of_heat": 1.6}, {"branch": 3, "at": "q = (1/15, 0, 0)", "equivalent_wavevectors": 2, "frequency_cm-1": 41, "speed_km_per_s": 7.2, "lifetime_ps": 55, "percent_of_heat": 1.4}, {"branch": 3, "at": "q = (0, 1/7, 1/17)", "equivalent_wavevectors": 4, "frequency_cm-1": 54, "speed_km_per_s": 7.2, "lifetime_ps": 33, "percent_of_heat": 1.3}, {"branch": 3, "at": "q = (1/15, 1/7, 0)", "equivalent_wavevectors": 4, "frequency_cm-1": 55, "speed_km_per_s": 7.4, "lifetime_ps": 26, "percent_of_heat": 1.1}, {"branch": 3, "at": "q = (0, 1/7, 0)", "equivalent_wavevectors": 2, "frequency_cm-1": 41, "speed_km_per_s": 8.4, "lifetime_ps": 37, "percent_of_heat": 1.1}, {"branch": 1, "at": "q = (1/15, 0, 1/17)", "equivalent_wavevectors": 4, "frequency_cm-1": 32, "speed_km_per_s": 4.0, "lifetime_ps": 75, "percent_of_heat": 1.0}, {"branch": 1, "at": "q = (1/15, 1/7, 1/17)", "equivalent_wavevectors": 8, "frequency_cm-1": 38, "speed_km_per_s": 4.0, "lifetime_ps": 43, "percent_of_heat": 1.0}, {"branch": 1, "at": "q = (1/15, 1/7, 0)", "equivalent_wavevectors": 4, "frequency_cm-1": 36, "speed_km_per_s": 4.9, "lifetime_ps": 37, "percent_of_heat": 0.7}], "heat_capacity_weighted_anharmonic_linewidth_percent_of_frequency": 1.0, "cubic_forces_at_classical_thermal_displacements_percent_of_harmonic": 21, "four_phonon_percent_of_heat_carrying_phonons_scattering": 10, "tunnelling_percent_of_conductivity": 1}, "ground_state": {"method": "r²SCAN", "program": "dft", "energy_above_hull_meV_per_atom": 0, "magnetic_order": "none"}, "notes_on_the_results": {"notes": ["The conductivity would be 14% higher without four-phonon scattering, and 2% lower in the relaxation-time approximation.", "Our own correction for the longest sound waves, which phono3py's mesh samples poorly, gives 6% of the conductivity.", "A separate calculation of its harmonic spectrum, by frozen waves, found no imaginary mode at its own wavevectors."]}, "run_times": {"this_property": ["Drawing of randomly displaced supercells: 1 s on 4 vCPUs (Intel Xeon).", "r²SCAN single point, 118 runs: from 6 s (20 atoms, 60 k-points) to 44 s (32 atoms, 72 k-points) on 16 vCPUs, summing to 28 min.", "r²SCAN single point, 14 runs (16 atoms): from 10 s (60 k-points) to 37 s (4×4×4 k-mesh) on 4 vCPUs, summing to 5.3 min.", "phono3py and FourPhonon, phonon Boltzmann transport with three-phonon scattering and randomly sampled four-phonon processes, after a fit of force constants to given forces (4 atoms, 3,570 three-phonon q-points): 4.8 min on 16 vCPUs (AMD EPYC).", "Together these used 9.1 vCPU-hours."]}}